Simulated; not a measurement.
{"formula": "Cs2CdGe3S8", "space_group": "P2_12_12_1", "property": "relaxed structure and ground state", "method": {"name": "AM05", "program": "VASP 6.6.1", "in_general": "The crystal is relaxed with density functional theory in VASP, a plane-wave PAW code, using AM05, a GGA functional, with spin. DFT starts from a learned potential's guess (PET-MAD or PET-OMat) where that lies near the starting structure, and from the starting structure too where the guess goes far. A few collinear magnetic orders are tried wherever a moment survives, and the relaxation keeps the starting symmetry unless such an order lowers it. All this is at 0 K, for perfectly ordered crystals, without zero-point energy, spin–orbit coupling, a Hubbard U or long-range dispersion forces. VASP gives the energies, forces and stresses, and our own optimiser moves the atoms and the cell, with the stress corrected for the finite cutoff."}, "structure": {"cell": {"a": 7.499, "b": 13.687, "c": 17.126}, "sites": [["Cs", "4a", 0.2263, 0.2163, 0.349], ["Cs", "4a", 0.2469, 0.1353, 0.94], ["Cd", "4a", 0.0257, 0.9927, 0.6477], ["Ge", "4a", 0.0288, 0.532, 0.3489], ["Ge", "4a", 0.2268, 0.5463, 0.6826], ["Ge", "4a", 0.2395, 0.5423, 0.022], ["S", "4a", 0.0039, 0.1097, 0.7613], ["S", "4a", 0.0134, 0.4294, 0.2439], ["S", "4a", 0.0097, 0.0965, 0.5248], ["S", "4a", 0.014, 0.4268, 0.4525], ["S", "4a", 0.2121, 0.1219, 0.1498], ["S", "4a", 0.2061, 0.3906, 0.6399], ["S", "4a", 0.2358, 0.3852, 0.0631], ["S", "4a", 0.2354, 0.3763, 0.849]], "relaxed_in": "AM05", "starting_structure": "a measured one from the Crystallography Open Database", "before_relaxation": {"space_group": "P2_12_12_1", "cell": {"a": 7.419, "b": 12.51, "c": 17.084}, "sites": [["Cs", "4a", 0.231, 0.1928, 0.3487], ["Cs", "4a", 0.2479, 0.1322, 0.9452], ["Cd", "4a", 0.0298, 0.9992, 0.6518], ["Ge", "4a", 0.029, 0.5297, 0.3461], ["Ge", "4a", 0.2315, 0.5481, 0.6774], ["Ge", "4a", 0.239, 0.5552, 0.0172], ["S", "4a", 0.0041, 0.1182, 0.7701], ["S", "4a", 0.009, 0.4218, 0.2393], ["S", "4a", 0.0097, 0.1158, 0.5307], ["S", "4a", 0.0124, 0.4124, 0.448], ["S", "4a", 0.2104, 0.1294, 0.15], ["S", "4a", 0.2138, 0.3768, 0.6371], ["S", "4a", 0.2323, 0.3833, 0.056], ["S", "4a", 0.2336, 0.3716, 0.8437]]}}, "values": {"volume_Å3_per_atom": 31.39, "density_g_per_cm3": 3.22, "band_gap_eV": 2.42, "least_direct_gap_eV": 2.42, "magnetic_order": "none"}, "measured": ["Measured at an unlisted temperature: a = 7.419 Å, b = 12.510 Å and c = 17.084 Å (Morris et al., Chemistry of Materials, 2013; COD 4001809). The relaxed volume is 10.9% larger. In the measured cell, the relaxed fractional coordinates put every atom within 0.30 Å of its measured place."], "notes_on_the_results": {"notes": ["Relaxed Cs₂CdGe₃S₈: space group P2_12_12_1, 56 atoms in the primitive cell, 31.39 Å³ per atom, 3.22 g/cm³", "Neighbours: Cs1 has 8 S at 3.65 to 4.17 Å [2 more S at 4.48 to 4.60 Å]. Cs2 has 9 S at 3.58 to 4.02 Å. Cd has 4 S (3 at 2.52 and 1 at 2.54 Å) [CdS₄ tetrahedron, angles 102 to 116°]. Ge1, Ge2 and Ge3 have 4 S at 2.16 to 2.29 Å [GeS₄ tetrahedron, angles 96 to 118°]. S1 and S5 have 1 Ge at 2.16 to 2.19 Å, 1 Cd at 2.52 Å (Ge–S–Cd 98 to 107°) and 2 Cs at 3.58 to 3.68 Å. S2, S4 and S6 have 2 Ge at 2.24 to 2.29 Å (84 to 105° apart) and 2 Cs at 3.74 to 4.17 Å. S3 has 1 Ge at 2.16 Å, 1 Cd at 2.54 Å (Ge–S–Cd 99°) and 3 Cs (1 at 3.79, 1 at 3.94 and 1 at 3.97 Å). S7 has 2 Ge at 2.26 and 2.27 Å (83° apart) and 3 Cs (1 at 3.68, 1 at 3.84 and 1 at 4.02 Å). S8 has 1 Ge at 2.17 Å, 1 Cd at 2.52 Å (Ge–S–Cd 105°) and 1 Cs at 3.65 Å. The shortest Ge–Ge distance is 3.02 Å and Cd–Ge 3.54 Å.", "Elemental S couldn't be calculated in AM05, so there is no formation energy.", "Magnetism: no moments survive from a start with parallel spins.", "Band gap (AM05): 2.42 eV, direct, at Γ."]}, "run_times": {"this_calculation": ["The learned potential PET-MAD, first guess at the structure, which DFT may not use (56 atoms): 31 s on 4 vCPUs (Intel Xeon).", "VASP, AM05 single point, 2 runs (56 atoms): 13 min (16 k-points) and 2.8 h (4 k-points, spin-polarised, light settings) on 32 vCPUs (AMD EPYC).", "The learned potential PET-OMat, finite-difference Hessian to precondition DFT's relaxation (56 atoms): 20 s on 4 vCPUs (AMD EPYC).", "VASP, AM05 relaxation (56 atoms, 4 k-points, 7 steps): 42 min on 32 vCPUs (AMD EPYC).", "VASP, AM05 single point with band energies (56 atoms, 8 k-points, bands at 41 k-points): 41 min on 32 vCPUs (AMD EPYC).", "Together these used 142 vCPU-hours."]}}